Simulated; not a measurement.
{"series": "Binding of H₂PO₄⁻, to give Pb(II) with n × phosphate, at a net charge of +2 − n", "what_changes": "the number of ligands, n", "about": "These values are gathered from the members' own records, and the series may have further members that aren't given here. A pair of members is compared in the methods that have both. The methods disagree on it if two put it in opposite orders, each by more than any stated margin, and it's otherwise too close to tell if one is within that margin. Signs are counted likewise. A percentage is null where the mean size is within the margin. Agreement between methods doesn't show that they're right.", "quantities": [{"quantity": "log₁₀ K of binding, with 12 outer waters", "methods_and_checks": ["Single points in def2-TZVPD and SMD water, with any CCSD(T) in a local approximation (DLPNO) and near its basis limit, on B3LYP-D4's structures and vibrations of the lowest forms that a learned potential proposed, at 25 °C. Any CCSD(T) has ωB97M-V's outer waters. All methods share their arrangements, which scatter by about 6 kJ/mol a solute, so small differences between members may be chance. Against 553 binding constants that were measured, or follow from measured constants, ωB97M-V's values with 12 outer waters were 2.5 powers of ten off on average (50% of their mean size), with a mean error of +1.8. The other methods' average misses were: PBE0-D3(BJ) 3.3, r²SCAN-D4 2.9, CCSD(T) 2.5 (on 131). Between like-charged cases that differ only in the ion or the ligand, the 2741 changes were off by 67% of their measured mean size, and 92% of the 1754 of a power of ten or more had the right sign. Within one oxidation state, the 2708 changes were off by 67% of their measured mean size, and 92% of the 1736 of a power of ten or more had the right sign. The check of ωB97M-V, whose marks were 2 powers of ten, 50% and 85%, was missed."], "members": [{"member": "n = 1", "note": "[Pb(H₂O)₆]²⁺ + H₂PO₄⁻ ⇌ [Pb(H₂PO₄)(H₂O)₄]⁺ + 2 H₂O.", "ωB97M-V": 1.9, "PBE0-D3(BJ)": 2.3, "r²SCAN-D4": 1.7}, {"member": "n = 2", "note": "[Pb(H₂PO₄)(H₂O)₄]⁺ + H₂PO₄⁻ ⇌ [Pb(H₂PO₄)₂(H₂O)₃] + H₂O.", "ωB97M-V": 2.5, "PBE0-D3(BJ)": 2.7, "r²SCAN-D4": 1.9, "CCSD(T)": 2.3}], "agreement": {"margin": 0.5, "all methods": {"on_each_member's_sign": {"agree": 2, "disagree": 0}, "on_each_pair's_order": {"agree": 0, "disagree": 0, "too_close_to_tell": 1}}, "PBE0-D3(BJ) against ωB97M-V": {"on_each_member's_sign": {"agree": 2, "disagree": 0}, "on_each_pair's_order": {"agree": 0, "disagree": 0, "too_close_to_tell": 1}, "mean_difference": 0.3, "mean_absolute_difference_as_percent_of_the_mean_size": 13.6, "mean_absolute_difference_in_changes_between_members_as_percent_of_their_mean_size": 33.3}, "r²SCAN-D4 against ωB97M-V": {"on_each_member's_sign": {"agree": 2, "disagree": 0}, "on_each_pair's_order": {"agree": 0, "disagree": 0, "too_close_to_tell": 1}, "mean_difference": -0.4, "mean_absolute_difference_as_percent_of_the_mean_size": 18.2, "mean_absolute_difference_in_changes_between_members_as_percent_of_their_mean_size": 66.7}}}, {"quantity": "log₁₀ K of binding, with no outer waters", "methods_and_checks": ["Single points in def2-TZVPD and SMD water, with any CCSD(T) in a local approximation (DLPNO) and near its basis limit, on B3LYP-D4's structures and vibrations of the lowest forms that a learned potential proposed, at 25 °C. Each species' form was chosen by ωB97M-V, allowing for outer waters, and so needn't be its lowest without them, or in another method. Against 553 binding constants that were measured, or follow from measured constants, ωB97M-V's values with no outer waters were 9.3 powers of ten off on average (185% of their mean size), with a mean error of +9.3. The other methods' average misses were: PBE0-D3(BJ) 10.0, r²SCAN-D4 10.1, LC-ωPBE-D3(BJ) 10.4, CCSD(T) 9.1 (on 188). Between like-charged cases that differ only in the ion or the ligand, the 2741 changes were off by 121% of their measured mean size, and 93% of the 1754 of a power of ten or more had the right sign. Within one oxidation state, the 2708 changes were off by 120% of their measured mean size, and 93% of the 1736 of a power of ten or more had the right sign. The check of ωB97M-V, whose marks were 2 powers of ten, 50% and 85%, was missed."], "members": [{"member": "n = 1", "note": "[Pb(H₂O)₆]²⁺ + H₂PO₄⁻ ⇌ [Pb(H₂PO₄)(H₂O)₄]⁺ + 2 H₂O.", "ωB97M-V": 5.5, "PBE0-D3(BJ)": 6.4, "r²SCAN-D4": 5.7, "LC-ωPBE-D3(BJ)": 6.3, "CCSD(T)": 6.2}, {"member": "n = 2", "note": "[Pb(H₂PO₄)(H₂O)₄]⁺ + H₂PO₄⁻ ⇌ [Pb(H₂PO₄)₂(H₂O)₃] + H₂O.", "ωB97M-V": 7.1, "PBE0-D3(BJ)": 7.6, "r²SCAN-D4": 8.0, "LC-ωPBE-D3(BJ)": 7.6, "CCSD(T)": 6.9}], "agreement": {"margin": 0.5, "all methods": {"on_each_member's_sign": {"agree": 2, "disagree": 0}, "on_each_pair's_order": {"agree": 1, "disagree": 0}}, "PBE0-D3(BJ) against ωB97M-V": {"on_each_member's_sign": {"agree": 2, "disagree": 0}, "on_each_pair's_order": {"agree": 1, "disagree": 0}, "mean_difference": 0.7, "mean_absolute_difference_as_percent_of_the_mean_size": 11.1, "mean_absolute_difference_in_changes_between_members_as_percent_of_their_mean_size": 25.0}, "r²SCAN-D4 against ωB97M-V": {"on_each_member's_sign": {"agree": 2, "disagree": 0}, "on_each_pair's_order": {"agree": 1, "disagree": 0}, "mean_difference": 0.55, "mean_absolute_difference_as_percent_of_the_mean_size": 8.7, "mean_absolute_difference_in_changes_between_members_as_percent_of_their_mean_size": 43.8}, "LC-ωPBE-D3(BJ) against ωB97M-V": {"on_each_member's_sign": {"agree": 2, "disagree": 0}, "on_each_pair's_order": {"agree": 1, "disagree": 0}, "mean_difference": 0.65, "mean_absolute_difference_as_percent_of_the_mean_size": 10.3, "mean_absolute_difference_in_changes_between_members_as_percent_of_their_mean_size": 18.7}, "CCSD(T) against ωB97M-V": {"on_each_member's_sign": {"agree": 2, "disagree": 0}, "on_each_pair's_order": {"agree": 1, "disagree": 0}, "mean_difference": 0.25, "mean_absolute_difference_as_percent_of_the_mean_size": 7.1, "mean_absolute_difference_in_changes_between_members_as_percent_of_their_mean_size": 56.2}}}, {"quantity": "the product's shortest bond from the centre to that ligand, in Å", "methods_and_checks": ["B3LYP-D4 in C-PCM water, with no outer waters. Each species' form was chosen by ωB97M-V, allowing for outer waters, and so needn't be its lowest without them, or in another method."], "members": [{"member": "n = 1", "note": "In [Pb(H₂PO₄)(H₂O)₄]⁺.", "B3LYP-D4": 2.394}, {"member": "n = 2", "note": "In [Pb(H₂PO₄)₂(H₂O)₃].", "B3LYP-D4": 2.452}]}]}